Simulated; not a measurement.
{"formula": "Zr2RhPt9", "space_group": "P4/mmm", "property": "electric field gradients and quadrupole couplings", "method": {"name": "r²SCAN", "program": "dft", "known_error": "These runs use the DFT code's usual PAW data, as the ground state did."}, "notes": ["The gradients are for atoms at rest. Vzz is the tensor's principal value of largest size. A coupling is the size of eQVzz/h, for the isotope's tabulated quadrupole moment Q (Stone, IAEA, INDC(NDS)-0833, 2021). A site's number counts its element's sites in the structure's order.", "Spin–orbit coupling is left out, which can move the gradients at and beside Pt. In our tests it moved some heavy elements' by next to nothing, and Bi's in Bi₂Se₃ by over half.", "The gradients are those of the magnetic state, whose order, uneven filling of the orbitals or slight distortion can give a site a gradient or an asymmetry that the structure's symmetry forbids. Where it makes a site's atoms differ, the largest is given. An NQR line leaves out the hyperfine field of that order, which would split it.", "The remaining notes are on the crystal's structure and ground state.", "The magnetic orders were compared without spin–orbit coupling, which is strong on Rh, and can change which is lowest.", "r²SCAN can give a metal moments that are too large, or that the real one lacks, and can choose the wrong order."], "caution": "Some of these results are doubtful; see the notes after them.", "structure": {"cell": {"a": 3.987, "c": 11.986}, "sites": [["Zr", "2g", 0, 0, 0.328], ["Rh", "1a", 0, 0, 0], ["Pt", "1c", 0.5, 0.5, 0], ["Pt", "2e", 0, 0.5, 0.5], ["Pt", "2h", 0.5, 0.5, 0.3325], ["Pt", "4i", 0, 0.5, 0.165]], "relaxed_in": "r²SCAN", "starting_structure": "a calculated one from the Alexandria database"}, "values": {"sites": {"Zr": {"Vzz_1e21_V_per_m2": -0.78, "asymmetry": 0.8, "isotope": "91Zr", "quadrupole_coupling_size_MHz": 3.33, "highest_NQR_line_MHz": 0.909}, "Rh": {"Vzz_1e21_V_per_m2": -2.06, "asymmetry": 0.45}, "Pt1": {"Vzz_1e21_V_per_m2": -1.01, "asymmetry": 0.64, "Vzz_axis": "at right angles to c"}, "Pt2": {"Vzz_1e21_V_per_m2": -8.19, "asymmetry": 0.56, "Vzz_axis": "at right angles to c"}, "Pt3": {"Vzz_1e21_V_per_m2": -9.66, "asymmetry": 0.1, "Vzz_axis": "along c"}, "Pt4": {"Vzz_1e21_V_per_m2": -2.85, "asymmetry": 0.19, "Vzz_axis": "at right angles to c"}}}, "ground_state": {"method": "r²SCAN", "program": "dft", "energy_above_hull_meV_per_atom": 45, "magnetic_order": "antiferromagnetic"}, "notes_on_the_results": {"notes": ["At Pt1, a coarser mesh of k-points changes the gradient by 14%.", "By Löwdin's projections in the DFT code, Pt2's d orbitals hold 8.99 electrons, and dxy + dx²−y² − (dxz + dyz)/2 − dz² is +0.02, with z along the axis of Vzz; Pt3's d orbitals hold 8.97 electrons, and dxy + dx²−y² − (dxz + dyz)/2 − dz² is +0.02, with z along the axis of Vzz; Pt4's d orbitals hold 8.95 electrons, and dxy + dx²−y² − (dxz + dyz)/2 − dz² is +0.01, with z along the axis of Vzz. These counts move charge from anions to cations, so they compare only between sites with like neighbours, and to about 0.03 electron. A positive imbalance makes Vzz more positive, but uneven p orbitals, which aren't counted, often outweigh it.", "The gradient at Pt1, Pt2, Pt3 and Pt4 is what is left of large parts that cancel.", "At Zr and Rh, a coarser mesh of k-points may change the gradient by up to a quarter, or by 0.04 × 10²¹ V/m² where it is small.", "We haven't compared a gradient at Pt1, Pt2, Pt3 and Pt4 with measurement, so the known error doesn't cover it.", "Where the asymmetry is near 1, Vzz's sign and axis say little."]}, "run_times": {"this_property": ["r²SCAN single point with electric field gradients (24 atoms, 480 k-points, spin-polarised): 8.7 min on 16 vCPUs (Intel Xeon).", "r²SCAN single point with electric field gradients on a coarser k-mesh as a check (24 atoms, 280 k-points, spin-polarised): 4.7 min on 16 vCPUs (Intel Xeon).", "r²SCAN single point (24 atoms, 280 k-points, spin-polarised): 95 s on 16 vCPUs (AMD EPYC).", "Together these used 4.0 vCPU-hours."]}}